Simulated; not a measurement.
{"formula": "SrAu2Ga", "space_group": "R-3m", "property": "electric field gradients and quadrupole couplings", "method": {"name": "r²SCAN", "program": "dft", "known_error": "These runs use's own PAW data, which differ from the ground state's."}, "notes": ["The gradients are for atoms at rest. Vzz is the tensor's principal value of largest size. A coupling is the size of eQVzz/h, for the isotope's tabulated quadrupole moment Q (Stone, IAEA, INDC(NDS)-0833, 2021).", "Spin–orbit coupling is left out, which can move the gradients at and beside Au. In our tests it moved some heavy elements' by next to nothing, and Bi's in Bi₂Se₃ by over half."], "caution": "Some of these results are doubtful; see the notes after them.", "structure": {"cell": {"a": 4.509, "c": 16.16}, "sites": [["Sr", "3a", 0, 0, 0], ["Au", "6c", 0, 0, 0.2053], ["Ga", "3b", 0, 0, 0.5]], "relaxed_in": "r²SCAN", "starting_structure": "a calculated one from the Alexandria database"}, "values": {"sites": {"Sr": {"Vzz_1e21_V_per_m2": -4.63, "asymmetry": 0.0, "isotope": "87Sr", "quadrupole_coupling_size_MHz": 34.1, "highest_NQR_line_MHz": 5.69}, "Au": {"Vzz_1e21_V_per_m2": 22.6, "asymmetry": 0.0, "Vzz_axis": "along c", "isotope": "197Au", "quadrupole_coupling_size_MHz": 299, "highest_NQR_line_MHz": 150}, "Ga": {"Vzz_1e21_V_per_m2": 8.03, "asymmetry": 0.0, "isotope": "69Ga", "quadrupole_coupling_size_MHz": 33.2, "highest_NQR_line_MHz": 16.6}}}, "ground_state": {"method": "r²SCAN", "program": "dft", "energy_above_hull_meV_per_atom": 87, "magnetic_order": "none"}, "notes_on_the_results": {"notes": ["By Löwdin's projections in the DFT code, Au's d orbitals hold 9.65 electrons, and dxy + dx²−y² − (dxz + dyz)/2 − dz² is −0.05, with z along the axis of Vzz. These counts move charge from anions to cations, so they compare only between sites with like neighbours, and to about 0.03 electron. A positive imbalance makes Vzz more positive, but uneven p orbitals, which aren't counted, often outweigh it.", "The gradient at Au is less sure than the known error says. Those of linear gold(I) were 11 to 38% too small, and those of square-planar gold(III) up to 1.9 mm/s off, most of all where the measured one is near zero.", "At Sr and Ga, a coarser mesh of k-points may change the gradient by up to a quarter, or by 0.04 × 10²¹ V/m² where it is small.", "The remaining notes are on the crystal's structure and ground state.", "Another structure of this formula, one from Alexandria in space group Pnma, lies 56 meV per atom below the crystal."]}, "run_times": {"this_property": ["r²SCAN single point with electric field gradients (4 atoms, 12,800 k-points): 61 s on 4 vCPUs (Intel Xeon).", "r²SCAN single point with electric field gradients on a coarser k-mesh as a check (4 atoms, 5,324 k-points): 71 s on 4 vCPUs (Intel Xeon).", "r²SCAN single point (4 atoms, 2,560 k-points): 36 s on 4 vCPUs (Intel Xeon).", "Together these used 11 vCPU-minutes."]}}